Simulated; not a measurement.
{"formula": "FeNi9Si2", "space_group": "P4/mmm", "property": "magnetic ground state among collinear orders", "method": {"name": "r²SCAN", "program": "dft", "known_error": "On metals of V to Ni other than oxides and halides in our tests, it told rightly whether a magnet has a net moment or is an antiferromagnet in 82 of 96, made strong magnets' net moments 14% too large on average, and gave moments to 13 of 22 that have no magnetic order. Its competing phases and elements may have used any of our builds. Put on one zero, their energies agreed within 0.13 meV per atom in nine of ten, but about one magnetic run in fifty ended in another state."}, "notes": ["The moments are spins alone, and a site's is that within a sphere whose radius is about 0.4 of its atom's shortest bond.", "A label such as Ni1 counts that element's sites, in the structure's order.", "Moments that are too large can reverse the polarisation's sign, as they do in iron.", "r²SCAN puts the magnetic metals Cr, Fe and Co too low in energy beside many of their compounds, so one that has been made can seem unstable, most of all where that element is among its competing phases.", "In our tests r²SCAN made most magnetic metals' net moments too large, a few by over half. A weak moment can be several times too large, and even a large one may not be real."], "caution": "Some of these results are doubtful; see the notes after them.", "structure": {"cell": {"a": 3.49, "c": 10.41}, "sites": [["Fe", "1a", 0, 0, 0], ["Ni", "1c", 0.5, 0.5, 0], ["Ni", "2e", 0, 0.5, 0.5], ["Ni", "2h", 0.5, 0.5, 0.3356], ["Ni", "4i", 0, 0.5, 0.1694], ["Si", "2g", 0, 0, 0.3346]], "relaxed_in": "r²SCAN", "starting_structure": "a calculated one from the Alexandria database"}, "values": {"magnetic_order": "ferromagnetic", "kind_of_order_is_decided_in_this_method": false, "net_moment_μB_per_formula_unit": 6.29, "magnetisation_T": 0.58, "site_moments_μB": {"Fe": 3.24, "Ni1": 0.78, "Ni3": 0.25, "Ni4": 0.56}, "spin_polarisation_at_fermi_level_percent": -56, "list_of_orders": [{"order": "parallel spins", "energy_meV_per_magnetic_atom": 0}, {"order": "spins opposed in none of the Fe–Fe pairs at 3.49 Å, none at 4.94 Å and half at 10.40 Å", "energy_meV_per_magnetic_atom": 2.9}, {"order": "spins opposed in none of the Fe–Fe pairs at 3.49 Å, none at 4.94 Å and all at 10.40 Å", "energy_meV_per_magnetic_atom": 5.0}, {"order": "spins opposed in half of the Fe–Fe pairs at 3.49 Å, half at 4.94 Å and all at 10.40 Å", "energy_meV_per_magnetic_atom": 48}, {"order": "spins opposed in all of the Fe–Fe pairs at 3.49 Å, none at 4.94 Å and none at 10.40 Å", "energy_meV_per_magnetic_atom": 64}]}, "ground_state": {"method": "r²SCAN", "program": "dft", "energy_above_hull_meV_per_atom": 15}, "notes_on_the_results": {"notes": ["By their coarse meshes of k-points, the list's energies can be several meV off.", "The polarisation is averaged over about 0.1 eV, and is negative since it favours the minority spin.", "The magnetic order is undecided, since the lowest states are too close to rank with confidence. One of them has opposed spins and no net moment, and the values are for another.", "This is the lowest state found from ten collinear starts. The list's distances and energies, per magnetic atom, are from rougher runs with fewer k-points, on the structure relaxed from parallel spins. With the two compared states relaxed and with the full k-points, the best other state of short period (spins opposed in none of the pairs at 3.49 Å, none at 4.94 Å and all at 10.40 Å) lies 5.4 meV per magnetic atom higher. An order that turns over less often, as with two layers up and two down, or unevenly, as with one spin in four, lies closer to parallel spins, at +2.6 meV per magnetic atom with the full k-points, but isn't counted as the best other state. The list leaves out further states, from +54 up. The atoms that count as magnetic here are all of the Fe and 5/9 of the Ni."]}}